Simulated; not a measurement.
{"molecule": "OsF4", "what": "How osmium tetrafluoride ionises, takes up an electron and breaks into ions, in the gas", "formula": "F4Os", "about": "Each species is calculated as one molecule in vacuum, in its lowest form found. Molecules are chosen to fill series, and some have never been made.", "series": ["The ions of MF4, in the gas", "The ions of OsX4, in the gas", "The ions of OsFₙ, in the gas", "Ions by the loss of F from MF4, in the gas", "Ions by the loss of X from OsX4, in the gas", "Ions by the loss of F from OsFₙ, in the gas"], "method": {"program": "PySCF 2.15.1, with density fitting. Our own code converges most of its orbitals, by direct minimisation, moves the atoms, and does some of its sums in a faster order.", "structures": "Relaxed in ωB97X-D3(BJ) and def2-TZVP (def2-SVP on C and H past 12 atoms), with core potentials beyond Kr, and with diffuse s and p functions for an anion. Differences of its forces gave the harmonic vibrations. Hirshfeld's charges and spins rest on spherical, spin-restricted Hartree–Fock atoms in their ground configurations, with fractional fillings.", "search": "A neutral's shapes, conformers and spins were searched with the learned potential OrbMol-v2, and then with DFT. Each ion was relaxed in its likely spins, first in def2-SVP, from the neutral's structure, from forms that the potential proposed and, with up to 8 atoms, from stretched and bent ones. It's the lowest form that any start reached, even if its bonds changed. Other isomers weren't searched for, and may lie lower.", "energies": "Differences of single points on those structures, with all electrons and scalar relativity (X2C), in x2c-TZVPPall with diffuse s, p and d functions (on H, x2c-TZVPall with a diffuse s). Each electronic state is the lowest found in ωB97X-D3(BJ), and the other methods start from it. Open shells are unrestricted, and so is a singlet where that was found to lower it. The main method is ωB97M-V, whose VV10 term is added after convergence, and B2GP-PLYP is a double hybrid. Each species has the spin that is lowest in ωB97M-V, unless all three other functionals put another lower. PBE0, and r²SCAN more so, tend to spread a hole or an extra electron too widely, which makes such ions too stable. An anion counts only if it holds its electron, in ωB97M-V and at its own structure, since the energy of one that doesn't depends on the basis.", "CCSD(T)": "On BHandHLYP's determinant of the same state, in x2c-QZVPPall with diffuse s to f functions (on H, x2c-TZVPPall with diffuse s and p). The empty orbitals are cut to the natural ones with fillings over about 10⁻⁴, and MP2 adds the rest. The valence is correlated, with the outer core of groups 1 to 12 and the filled d shell of groups 13 and 14. It isn't extrapolated to a complete basis.", "shared_terms": "Every method's value includes the same spin–orbit shift, from two-component X2C with Boettger's screening, in a split-valence basis, with 30% exact and 70% non-collinear Slater exchange, whose spin part is scaled where a transition metal's spin would otherwise change. In tests that scaling itself lowered a state by up to 0.14 eV (2% of an ionisation energy), and which states had it isn't recorded. The shift can also miss much of a degenerate level's lowering, which matters most in small radicals of heavy metals. Adiabatic values and thresholds are for 0 K, with the same unscaled zero-point energies. Vertical ones have none. An affinity is positive where the anion lies below the neutral."}, "checks_against_measurements": ["On 24 measured vertical ionisation energies of transition metals' compounds (d⁰ and d¹⁰ halides and oxides, metallocenes and two carbonyls), ωB97M-V is off by a mean of 0.22 eV (2.3%), which passes the limit of 5% that was set beforehand, as do its trends. It had no case like this one, so this counts as unchecked.", "On 23 measured adiabatic ionisation energies of transition metals' compounds (small oxides, carbonyls, Cp compounds and three monofluorides), ωB97M-V is off by a mean of 0.22 eV (2.9%), which passes the limit of 5% that was set beforehand, as do its trends. It had no case like this one, so this counts as unchecked.", "On 36 measured adiabatic electron affinities of transition metals' compounds (mostly oxides and carbonyls, with only two halides), ωB97M-V is off by a mean of 0.20 eV (9.8%), which passes the limit of 12% that was set beforehand, as do its trends. It had no case like this one, so this counts as unchecked.", "On 14 measured vertical detachment energies (two thirds of them of metal halides' closed-shell anions), ωB97M-V is off by a mean of 0.13 eV (2.7%), but that is too few to judge. It gave no value for 1 more. Its mean signed error is -2.0%, and its largest is 0.22 eV. Its differences between related molecules are 17% off, and 5 of the 5 that are clearly not zero have the right sign. The other methods' mean errors are PBE0-D3(BJ) 11.1% on 14, r²SCAN-D4 15.0% on 14, B2GP-PLYP-D3(BJ) 5.4% on 14, CCSD(T) 1.2% on 14.", "On 16 measured thresholds of dissociative ionisation (of halomethanes, three hydrides and three carbonyls), ωB97M-V is off by a mean of 0.25 eV (2.1%), which passes the limit of 3% that was set beforehand, as do its trends. It had no case like this one, so this counts as unchecked.", "Vertical affinities and the other thresholds have no check of their own."], "check_of_the_search": "120 of these molecules, of up to 25 atoms, were drawn at random and calculated again from other starts, with twice the search. Of 63 main-group ones, 59 kept their ionisation energies and adiabatic affinity within 0.05 eV (about 0.5% of an ionisation energy), and in 1 a value changed by over 0.2 eV or only one search found the ion. Of 57 with a transition metal, 54 kept their ionisation energies and adiabatic affinity within 0.05 eV (about 0.5% of an ionisation energy), and in none a value changed by over 0.2 eV or only one search found the ion.", "check_in_a_second_code": "Psi4 1.11 repeated ωB97M-V's single points for 56 small molecules drawn at random, from its own first guess and with no search for the electronic state. Of 99 adiabatic ionisation energies and affinities, 88 agree within 0.02 eV (about 0.2% of an ionisation energy, or 1% of an affinity), and 9 differ by over 0.1 eV. In 8 of those Psi4's total energies are the higher, as they would be if it stopped in a higher state. The median difference is 0.3 meV. ", "doubts": ["Some of these results are doubtful; see the notes after them."], "ionisation": {"vertical_ionisation_energy": {"eV": {"ωB97M-V": 11.75, "PBE0-D3(BJ)": 11.55, "r²SCAN-D4": 11.04, "B2GP-PLYP-D3(BJ)": 11.43, "CCSD(T)": 11.66}, "agreement": "They agree on its sign, and span 0.71 eV (6% of ωB97M-V's).", "of_which_eV": {"spin–orbit": 0.02}}, "adiabatic_ionisation_energy": {"eV": {"ωB97M-V": 11.33, "PBE0-D3(BJ)": 11.13, "r²SCAN-D4": 10.75, "B2GP-PLYP-D3(BJ)": 11.13, "CCSD(T)": 11.36}, "agreement": "They agree on its sign, and span 0.61 eV (5% of ωB97M-V's).", "of_which_eV": {"zero-point": 0.03, "spin–orbit": -0.02}}, "the_ion's_relaxation_from_the_neutral's_structure_in_ωB97M-V_eV": -0.42, "the_orbital_that_is_emptied_in_ωB97M-V": {"percent_on": {"Os 5d": 56, "F 2p": 42}, "rms_radius_Å": 1.4, "without_that_electron_it_is_a": "quartet"}}, "attachment": {"vertical_electron_affinity": {"eV": {"ωB97M-V": 3.97, "PBE0-D3(BJ)": 3.74, "r²SCAN-D4": 3.65, "B2GP-PLYP-D3(BJ)": 3.92, "CCSD(T)": 3.93}, "agreement": "They agree on its sign, and span 0.32 eV (8% of ωB97M-V's).", "of_which_eV": {"spin–orbit": -0.08}}, "adiabatic_electron_affinity": {"eV": {"ωB97M-V": 4.09, "PBE0-D3(BJ)": 3.81, "r²SCAN-D4": 3.75, "B2GP-PLYP-D3(BJ)": 4.02, "CCSD(T)": 4.05}, "agreement": "They agree on its sign, and span 0.34 eV (8% of ωB97M-V's).", "of_which_eV": {"zero-point": 0.02, "spin–orbit": -0.08}}, "anion's_vertical_detachment_energy": {"eV": {"ωB97M-V": 4.26, "PBE0-D3(BJ)": 4.01, "r²SCAN-D4": 3.9, "B2GP-PLYP-D3(BJ)": 4.19, "CCSD(T)": 4.19}, "agreement": "They agree on its sign, and span 0.36 eV (8% of ωB97M-V's).", "of_which_eV": {"spin–orbit": -0.05}}, "the_ion's_relaxation_from_the_neutral's_structure_in_ωB97M-V_eV": -0.1, "the_extra_electron's_orbital_in_the_relaxed_anion_in_ωB97M-V": {"percent_on": {"Os 5d": 72, "Os 6s": 26}, "rms_radius_Å": 1.3, "without_that_electron_it_is_a": "quintet"}}, "breaking": {"a_threshold_is": "The least energy that an electron has to bring, for two parts at rest in their lowest forms. An ion can appear later than that, since no barrier or rate of breaking is calculated, and attachment happens only at the molecule's resonances, which aren't calculated either. A negative threshold means that the step gives out energy. To break a bond into neutrals or an ion pair, an electron usually has to excite the molecule first, which can take several eV more than the energy given. Only the breaks that are listed were calculated, and another, such as one within a ligand or the loss of H2 or HX, may need less.", "breaks": [{"parts": [{"species": "OsF3", "name": "osmium trifluoride", "spins": {"OsF3": "quartet", "OsF3⁺": "triplet", "OsF3⁻": "quintet"}, "in_ωB97M-V_eV": {"adiabatic ionisation energy": 9.74, "adiabatic electron affinity": 2.62}}, {"species": "F", "name": "fluorine atom", "spins": {"F": "doublet", "F⁺": "triplet", "F⁻": "singlet"}, "in_ωB97M-V_eV": {"adiabatic ionisation energy": 17.43, "adiabatic electron affinity": 3.34}}], "thresholds": [{"bond dissociation energy at 0 K": "OsF4 → OsF3 + F", "eV": {"ωB97M-V": 4.2, "PBE0-D3(BJ)": 4.3, "r²SCAN-D4": 4.47, "B2GP-PLYP-D3(BJ)": 4.24, "CCSD(T)": 4.31}, "agreement": "They agree on its sign, and span 0.27 eV (6% of ωB97M-V's).", "of_which_eV": {"zero-point": -0.07, "spin–orbit": 0.0}}, {"dissociative ionisation": "e⁻ + OsF4 → OsF3⁺ + F + 2 e⁻", "eV": {"ωB97M-V": 13.94, "PBE0-D3(BJ)": 13.96, "r²SCAN-D4": 13.98, "B2GP-PLYP-D3(BJ)": 13.9, "CCSD(T)": 14.08}, "agreement": "They agree on its sign, and span 0.18 eV (1% of ωB97M-V's).", "of_which_eV": {"zero-point": -0.05, "spin–orbit": -0.12}, "dissociation_energy_of_OsF4⁺_into_these_in_ωB97M-V_eV": 2.61}, {"dissociative ionisation": "e⁻ + OsF4 → OsF3 + F⁺ + 2 e⁻", "eV": {"ωB97M-V": 21.63, "PBE0-D3(BJ)": 21.74, "r²SCAN-D4": 22.0, "B2GP-PLYP-D3(BJ)": 21.61, "CCSD(T)": 21.63}, "agreement": "They agree on its sign, and span 0.39 eV (2% of ωB97M-V's).", "of_which_eV": {"zero-point": -0.07, "spin–orbit": 0.0}, "dissociation_energy_of_OsF4⁺_into_these_in_ωB97M-V_eV": 10.3}, {"dissociative attachment": "e⁻ + OsF4 → OsF3⁻ + F", "eV": {"ωB97M-V": 1.57, "PBE0-D3(BJ)": 1.78, "r²SCAN-D4": 2.04, "B2GP-PLYP-D3(BJ)": 1.62, "CCSD(T)": 1.56}, "agreement": "They agree on its sign, and span 0.48 eV (31% of ωB97M-V's).", "of_which_eV": {"zero-point": -0.1, "spin–orbit": 0.02}, "dissociation_energy_of_OsF4⁻_into_these_in_ωB97M-V_eV": 5.67}, {"dissociative attachment": "e⁻ + OsF4 → OsF3 + F⁻", "eV": {"ωB97M-V": 0.86, "PBE0-D3(BJ)": 1.08, "r²SCAN-D4": 1.19, "B2GP-PLYP-D3(BJ)": 0.89, "CCSD(T)": 0.97}, "agreement": "They agree on its sign, and span 0.33 eV (38% of ωB97M-V's).", "of_which_eV": {"zero-point": -0.07, "spin–orbit": 0.0}, "dissociation_energy_of_OsF4⁻_into_these_in_ωB97M-V_eV": 4.96}, {"ion pair": "e⁻ + OsF4 → OsF3⁺ + F⁻ + e⁻", "eV": {"ωB97M-V": 10.6, "PBE0-D3(BJ)": 10.74, "r²SCAN-D4": 10.69, "B2GP-PLYP-D3(BJ)": 10.55, "CCSD(T)": 10.73}, "agreement": "They agree on its sign, and span 0.19 eV (2% of ωB97M-V's).", "of_which_eV": {"zero-point": -0.05, "spin–orbit": -0.12}}]}], "notes": ["In ωB97M-V the lowest dissociative ionisation here is e⁻ + OsF4 → OsF3⁺ + F + 2 e⁻, at 13.94 eV. It's the lowest in the other methods too.", "In ωB97M-V the lowest dissociative attachment here is e⁻ + OsF4 → OsF3 + F⁻, at 0.86 eV. It's the lowest in the other methods too."]}, "structures": [{"species": "OsF4", "spin": "quintet", "⟨S²⟩_in_ωB97M-V": 6.01, "spins_relaxed": ["singlet", "triplet", "quintet"], "electronic_energies_of_other_low_spins_over_this_one_eV": {"triplet": {"ωB97M-V": 0.05, "PBE0-D3(BJ)": 0.14, "r²SCAN-D4": -0.07, "B2GP-PLYP-D3(BJ)": 0.06}, "singlet": {"ωB97M-V": 0.42, "PBE0-D3(BJ)": 0.48, "r²SCAN-D4": 0.13, "B2GP-PLYP-D3(BJ)": 0.54, "note": "This is a mixture of spins (⟨S²⟩ is 1.14 in ωB97M-V), so the pure singlet's gap may differ much."}}, "starts_relaxed": {"by the learned potential": 42, "by DFT": 15}, "in_ωB97X-D3(BJ)": {"parts": [{"part": "Os", "count": 1, "Hirshfeld_charge_e": 0.85, "Hirshfeld_spin": 3.21}, {"part": "F", "count": 4, "distances_Å": {"Os–F": 1.864}, "Hirshfeld_charge_e": -0.21, "Hirshfeld_spin": 0.2}], "angles_degrees": {"F–Os–F": [90, 180]}, "zero_point_energy_eV": 0.232, "harmonic_wavenumbers_cm⁻¹": "56 165 244 244 256 665 696 696 720", "atoms_Å": "Os 0.000 0.000 0.000; F -0.118 -1.811 -0.423; F 0.130 1.813 0.415; F 1.125 -0.408 1.429; F -1.134 0.407 -1.422"}}, {"species": "OsF4⁺", "spin": "quartet", "⟨S²⟩_in_ωB97M-V": 3.76, "spins_relaxed": ["doublet", "quartet", "sextet"], "electronic_energies_of_other_low_spins_over_this_one_eV": {"doublet": {"ωB97M-V": -0.08, "PBE0-D3(BJ)": 0.09, "r²SCAN-D4": 0.19, "B2GP-PLYP-D3(BJ)": 0.06}}, "starts_relaxed": {"by the learned potential": 40, "by DFT": 14}, "in_ωB97X-D3(BJ)": {"parts": [{"part": "Os", "count": 1, "Hirshfeld_charge_e": 1.19, "Hirshfeld_spin": 2.36}, {"part": "F", "count": 4, "distances_Å": {"Os–F": 1.795}, "Hirshfeld_charge_e": -0.05, "Hirshfeld_spin": 0.16}], "angles_degrees": {"F–Os–F": [90, 180]}, "zero_point_energy_eV": 0.26, "harmonic_wavenumbers_cm⁻¹": "76 204 204 204 344 745 804 805 814", "atoms_Å": "Os 0.000 0.000 0.000; F -0.115 -1.746 -0.402; F 0.114 1.746 0.402; F 1.089 -0.390 1.373; F -1.089 0.390 -1.373"}}, {"species": "OsF4⁻", "spin": "quartet", "⟨S²⟩_in_ωB97M-V": 3.76, "spins_relaxed": ["doublet", "quartet"], "starts_relaxed": {"by the learned potential": 40, "by DFT": 13}, "in_ωB97X-D3(BJ)": {"parts": [{"part": "Os", "count": 1, "Hirshfeld_charge_e": 0.27, "Hirshfeld_spin": 2.47}, {"part": "F", "count": 4, "distances_Å": {"Os–F": 1.91}, "Hirshfeld_charge_e": -0.32, "Hirshfeld_spin": 0.13}], "angles_degrees": {"F–Os–F": [90, 180]}, "zero_point_energy_eV": 0.213, "harmonic_wavenumbers_cm⁻¹": "147 197 228 231 232 576 598 599 634", "atoms_Å": "Os 0.000 0.000 0.000; F -0.101 -1.855 -0.446; F 0.100 1.854 0.448; F 1.549 -0.341 1.064; F -1.551 0.340 -1.063"}}], "notes_on_the_results": {"doubts": ["CCSD(T) is unsure, since its triples move it by 0.80 eV for the vertical ionisation energy.", "The methods disagree on the spin of OsF4: the triplet is lower in r²SCAN-D4, by up to 0.07 eV. The relaxed OsF4 is taken as the quintet in every method.", "The methods disagree on the spin of OsF4⁺: the doublet is lower in ωB97M-V, by up to 0.08 eV. The relaxed OsF4⁺ is taken as the quartet in every method."]}, "run_times": ["search over shapes, conformers and spins, with the learned potential OrbMol-v2, 2 runs (4 to 5 atoms): 22 to 31 s each on 4 vCPUs (AMD EPYC).", "ωB97X-D3(BJ) relaxations of a neutral species, with its vibrations, and its single points in four functionals and with spin–orbit coupling, and its ions at that structure, its Hartree–Fock orbitals and its dipole in small fields, in PySCF, 3 runs (1 to 5 atoms): 14 to 2,096 s each on 4 vCPUs (AMD EPYC).", "CCSD(T) in a quadruple-zeta basis, in PySCF, 12 runs (4 to 5 atoms): 326 to 1,522 s each on 16 vCPUs (AMD EPYC, Intel Xeon).", "search over the ions' shapes, conformers and spins, with the learned potential OrbMol-v2, 2 runs (4 to 5 atoms): 23 to 32 s each on 4 vCPUs (AMD EPYC).", "ωB97X-D3(BJ) relaxations of a cation, with its vibrations, and its single points in four functionals and with spin–orbit coupling, in PySCF, 3 runs (1 to 5 atoms): 10 to 1,348 s each on 4 vCPUs (AMD EPYC).", "ωB97X-D3(BJ) relaxations of an anion, with its vibrations, and its single points in four functionals and with spin–orbit coupling, in PySCF, 3 runs (1 to 5 atoms): 13 to 1,391 s each on 4 vCPUs (AMD EPYC).", "CCSD(T) in a quadruple-zeta basis, in PySCF, 3 runs (1 atoms): 7 to 8 s each on 4 vCPUs (AMD EPYC)."]}